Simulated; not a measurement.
{"formula": "VO(OH)2", "space_group": "C2/c", "property": "electronic permittivity and Born charges", "method": {"name": "HSE06 perturbation theory, with the ions held, on the structure from r²SCAN+U+rVV10 (U = 1 eV on V), in its magnetic order", "program": "dft", "known_error": "In our tests of HSE06 on 15 magnetic insulators, beside four in which it gave no value or didn't finish, the electronic permittivity was typically 6% from the measured one, and no crystal's mean error was much over 10%, except in two compounds of Eu, whose values were 20 and 51% too high, but no tested crystal was molecular or hydrogen-bonded or was made of layers or chains."}, "notes": ["The indices and the reflectance, at normal incidence, hold well below the gap and above the vibrations, and the polarisability is by Clausius and Mossotti's relation. A single permittivity is a mean over directions, and the single index and the reflectance follow from the mean electronic permittivity. The principal indices are listed lowest first, and the birefringence is their spread.", "Tensors have x along a and y in the plane of a and b, and a Born tensor is that of the atom at its site's listed position, with a row for each direction of the field. An element's sites are numbered in the structure's order.", "The structure's stability wasn't tested in HSE06.", "The remaining notes are on the crystal's structure and ground state.", "r²SCAN+U+rVV10 can choose the wrong magnetic order, or give one to a crystal that really has none.", "A U can give moments to a compound with one d electron that really has none, as it does the metal SrVO₃, and VO₂, whose ions really pair."], "caution": "Some of these results are doubtful; see the notes after them.", "values": {"electronic_permittivity": 3.71, "refractive_index": 1.93, "principal_refractive_indices": [1.811, 1.884, 2.074], "birefringence": 0.263, "reflectance_below_the_gap": 0.1, "electronic_polarisability_Å3_per_formula_unit": 5.67, "electronic_permittivity_tensor": [[3.38, 0, -0.13], [0, 4.3, 0], [-0.13, 0, 3.45]], "born_charges_e": [{"site": "V", "mean": 3.96, "tensor": [[3.22, 0, -0.61], [0, 4.98, 0], [-0.61, 0, 3.68]]}, {"site": "O1", "mean": -1.85, "tensor": [[-0.78, 0, 0.07], [0, -3.94, 0], [0.04, 0, -0.81]]}, {"site": "O2", "mean": -1.82, "tensor": [[-2.07, 0.2, -0.21], [0.14, -1.45, -0.14], [-0.16, -0.17, -1.95]]}, {"site": "H", "mean": 0.77, "tensor": [[0.85, 0.67, 0.48], [0.4, 0.93, 0.34], [0.45, 0.48, 0.52]]}]}, "measured": ["Measured: refractive index 1.9 (duttonite, at 589 nm, mineral optical data)."], "structure": {"cell": {"a": 10.465, "b": 3.845, "c": 6.004, "beta": 124.03}, "sites": [["V", "4e", 0, 0.0841, 0.25], ["O", "4e", 0, 0.5071, 0.25], ["O", "8f", 0.1484, 0.002, 0.1455], ["H", "8f", 0.2251, 0.1898, 0.7387]], "relaxed_in": "r²SCAN+U+rVV10 (U = 1 eV on V)", "starting_structure": "a calculated one from the Materials Project"}, "ground_state": {"method": "r²SCAN+U+rVV10", "program": "dft", "energy_above_hull_meV_per_atom": 0, "magnetic_order": "ferromagnetic", "kind_of_order_is_decided_in_this_method": false}, "notes_on_the_results": {"notes": ["Light that passes straight through the layers has indices of 1.884 and 2.074, which differ by 0.190.", "Where the gap without exact exchange is narrow or closed, as it is here, HSE06's electronic permittivity can be far off.", "The remaining notes are on the crystal's structure and ground state.", "The magnetic order is undecided, since the lowest states are too close to rank with confidence.", "The gap depends on the order: in r²SCAN+U+rVV10 and on the same k-points, another state, with opposed spins and no net moment, has a gap that is 0.28 eV wider."]}, "run_times": {"this_property": ["HSE06 single point (12 atoms, 45 k-points, spin-polarised): 64 s on 16 vCPUs (AMD EPYC).", "HSE06 DFPT permittivity and Born charges with their ground state (12 atoms, 45 k-points, further k-points of its own for the field's response, spin-polarised): 2.9 min on 16 vCPUs (AMD EPYC).", "Together these used 63 vCPU-minutes."]}}